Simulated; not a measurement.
{"material": "amorphous Si₀.₇Y₀.₃O₁.₈₅ on GaN", "family": "amorphous insulators on GaN and silicon carbide", "design": {"channel": "GaN", "host": "Si", "guest": "Y", "share": 0.3, "nitrogen": 0}, "what": "one periodic stack of amorphous Si₀.₇Y₀.₃O₁.₈₅ and GaN(0001), with two interfaces", "formula": "Ga120Y12H18N120O83Si28", "method": "Quenched from the melt with the learned potential PET-MAD, and partly relaxed in r²SCAN with the channel's inner planes held. The barriers use this stack's line-up, HSE06 edges for the channel, and dielectric-dependent PBE0 edges for the vibrating glass. The channel is two mirrored halves, whose backs are capped with hydrogen and face each other across a gap.", "check_against_measurements": {"summary": "Barriers for holes were compared with 18 photoemission values from three groups, mostly of simple oxides on GaN. A change of insulator within one group's values was 0.63 eV off, against 1.03 eV for predicting no change, but among the metal oxides alone it was hardly better than predicting no change. Barriers for electrons failed the same check (1.6 eV off, no better than no change), and oxynitrides, the interface's own dipole and the other properties are unchecked.", "properties": {"barrier for holes": {"bar": "missed, with an error in a change of 0.63 eV, where 0.5 was allowed and predicting no change gives 1.03", "least_change_taken_as_resolved": "0.65 eV"}}, "failed": {"barrier for electrons": "an error in a change of 1.63 eV, against a bar of 0.50 and 1.60 for predicting no change"}}, "caveats": ["The hybrid's gaps of these glasses can miss those of real films by about 2 eV either way. Silica's is 9.9 eV against a measured 8.9 (Afanas'ev and Stesmans, 2000), and MgO's barriers on GaN are 2.3 eV for holes and 0.1 for electrons, against a measured 1.2 and 2.8 (Supardan and colleagues, 2019)."], "caution": "Some of these results are doubtful; see the notes after them.", "against_photoemission": "This very pair wasn't compared. In the check's SiO₂ on GaN, the barrier for holes is within 0.1 eV of the median of 2 series of measurements (whose values span 1.2 eV). This design may miss by another amount.", "quench_ps": 13.8, "barriers_ev": {"electrons": 3.235, "holes": 1.423}, "r2scan_gap_at_one_k_point_ev": 2.182, "largest_force_left_ev_angstrom": 0.068, "structure_from_learned_potential": {"lattice_angstrom": [[9.567, 5.524, 0.0], [-9.567, 5.524, 0.0], [0.0, 0.0, 47.288]], "sites_fractional": [["Ga", 0.0095, 0.4981, 0.5911], ["Ga", 0.1647, 0.84, 0.5937], ["Ga", 0.9947, 0.9978, 0.5929], ["Ga", 0.1846, 0.3538, 0.5954], ["Ga", 0.3315, 0.672, 0.5902], ["Ga", 0.3381, 0.1693, 0.5956], ["Ga", 0.4965, 0.4982, 0.593], ["Ga", 0.6604, 0.8287, 0.5941], ["Ga", 0.5056, 0.0063, 0.5931], ["Ga", 0.6786, 0.3359, 0.5934], ["Ga", 0.8299, 0.6652, 0.5956], ["Ga", 0.8361, 0.1642, 0.5899], ["N", 0.166, 0.6731, 0.5797], ["N", 0.3354, 0.003, 0.5806], ["N", 0.168, 0.1723, 0.5828], ["N", 0.3392, 0.5115, 0.5774], ["N", 0.4988, 0.8372, 0.5792], ["N", 0.5087, 0.3349, 0.5807], ["N", 0.6642, 0.665, 0.5802], ["N", 0.8264, 0.9942, 0.5786], ["N", 0.6718, 0.169, 0.5777], ["N", 0.8434, 0.5051, 0.5805], ["N", 0.996, 0.8322, 0.5802], ["N", 0.0049, 0.3304, 0.5795], ["Ga", 0.1666, 0.6681, 0.5379], ["Ga", 0.334, 0.0008, 0.539], ["Ga", 0.1672, 0.1679, 0.5398], ["Ga", 0.334, 0.5008, 0.5373], ["Ga", 0.5009, 0.8345, 0.5382], ["Ga", 0.5014, 0.3333, 0.5391], ["Ga", 0.6663, 0.6664, 0.539], ["Ga", 0.8319, 0.9984, 0.5379], ["Ga", 0.6668, 0.167, 0.5375], ["Ga", 0.834, 0.5009, 0.5388], ["Ga", 0.9988, 0.8323, 0.5389], ["Ga", 0.001, 0.3328, 0.538], ["N", 0.0, 0.5, 0.5249], ["N", 0.1667, 0.8333, 0.5249], ["N", 0.0, 0.0, 0.5249], ["N", 0.1667, 0.3333, 0.5249], ["N", 0.3333, 0.6667, 0.5249], ["N", 0.3333, 0.1667, 0.5249], ["N", 0.5, 0.5, 0.5249], ["N", 0.6667, 0.8333, 0.5249], ["N", 0.5, 0.0, 0.5249], ["N", 0.6667, 0.3333, 0.5249], ["N", 0.8333, 0.6667, 0.5249], ["N", 0.8333, 0.1667, 0.5249], ["Ga", 0.0, 0.5, 0.4835], ["Ga", 0.1667, 0.8333, 0.4835], ["Ga", 0.0, 0.0, 0.4835], ["Ga", 0.1667, 0.3333, 0.4835], ["Ga", 0.3333, 0.6667, 0.4835], ["Ga", 0.3333, 0.1667, 0.4835], ["Ga", 0.5, 0.5, 0.4835], ["Ga", 0.6667, 0.8333, 0.4835], ["Ga", 0.5, 0.0, 0.4835], ["Ga", 0.6667, 0.3333, 0.4835], ["Ga", 0.8333, 0.6667, 0.4835], ["Ga", 0.8333, 0.1667, 0.4835], ["N", 0.1667, 0.6667, 0.4699], ["N", 0.3333, 1.0, 0.4699], ["N", 0.1667, 0.1667, 0.4699], ["N", 0.3333, 0.5, 0.4699], ["N", 0.5, 0.8333, 0.4699], ["N", 0.5, 0.3333, 0.4699], ["N", 0.6667, 0.6667, 0.4699], ["N", 0.8333, 1.0, 0.4699], ["N", 0.6667, 0.1667, 0.4699], ["N", 0.8333, 0.5, 0.4699], ["N", 0.0, 0.8333, 0.4699], ["N", 1.0, 0.3333, 0.4699], ["Ga", 0.1667, 0.6667, 0.4286], ["Ga", 0.3333, 1.0, 0.4286], ["Ga", 0.1667, 0.1667, 0.4286], ["Ga", 0.3333, 0.5, 0.4286], ["Ga", 0.5, 0.8333, 0.4286], ["Ga", 0.5, 0.3333, 0.4286], ["Ga", 0.6667, 0.6667, 0.4286], ["Ga", 0.8333, 1.0, 0.4286], ["Ga", 0.6667, 0.1667, 0.4286], ["Ga", 0.8333, 0.5, 0.4286], ["Ga", 0.0, 0.8333, 0.4286], ["Ga", 1.0, 0.3333, 0.4286], ["N", 0.0, 0.5, 0.415], ["N", 0.1667, 0.8333, 0.415], ["N", 0.0, 0.0, 0.415], ["N", 0.1667, 0.3333, 0.415], ["N", 0.3333, 0.6667, 0.415], ["N", 0.3333, 0.1667, 0.415], ["N", 0.5, 0.5, 0.415], ["N", 0.6667, 0.8333, 0.415], ["N", 0.5, 0.0, 0.415], ["N", 0.6667, 0.3333, 0.415], ["N", 0.8333, 0.6667, 0.415], ["N", 0.8333, 0.1667, 0.415], ["Ga", 0.0, 0.5, 0.3736], ["Ga", 0.1667, 0.8333, 0.3736], ["Ga", 0.0, 0.0, 0.3736], ["Ga", 0.1667, 0.3333, 0.3736], ["Ga", 0.3333, 0.6667, 0.3736], ["Ga", 0.3333, 0.1667, 0.3736], ["Ga", 0.5, 0.5, 0.3736], ["Ga", 0.6667, 0.8333, 0.3736], ["Ga", 0.5, 0.0, 0.3736], ["Ga", 0.6667, 0.3333, 0.3736], ["Ga", 0.8333, 0.6667, 0.3736], ["Ga", 0.8333, 0.1667, 0.3736], ["N", 0.1667, 0.6667, 0.3601], ["N", 0.3333, 1.0, 0.3601], ["N", 0.1667, 0.1667, 0.3601], ["N", 0.3333, 0.5, 0.3601], ["N", 0.5, 0.8333, 0.3601], ["N", 0.5, 0.3333, 0.3601], ["N", 0.6667, 0.6667, 0.3601], ["N", 0.8333, 1.0, 0.3601], ["N", 0.6667, 0.1667, 0.3601], ["N", 0.8333, 0.5, 0.3601], ["N", 0.0, 0.8333, 0.3601], ["N", 1.0, 0.3333, 0.3601], ["H", 0.3333, 1.0, 0.3385], ["H", 0.1667, 0.1667, 0.3385], ["H", 0.3333, 0.5, 0.3385], ["H", 0.5, 0.8333, 0.3385], ["H", 0.6667, 0.6667, 0.3385], ["H", 0.6667, 0.1667, 0.3385], ["H", 0.8333, 0.5, 0.3385], ["H", 0.0, 0.8333, 0.3385], ["H", 1.0, 0.3333, 0.3385], ["Ga", 0.9988, 0.4914, 0.0025], ["Ga", 0.1609, 0.8263, 0.0011], ["Ga", 0.0021, 0.9952, 0.9997], ["Ga", 0.1671, 0.3287, 0.0009], ["Ga", 0.3336, 0.6608, 0.9994], ["Ga", 0.3353, 0.1618, 0.9999], ["Ga", 0.4932, 0.492, 0.0012], ["Ga", 0.6707, 0.8348, 0.0009], ["Ga", 0.5017, 0.9934, 0.9979], ["Ga", 0.6702, 0.3267, 0.002], ["Ga", 0.8223, 0.6538, 0.999], ["Ga", 0.8335, 0.1633, 0.0017], ["N", 0.1654, 0.6613, 0.0139], ["N", 0.3345, 0.9948, 0.0123], ["N", 0.1685, 0.1609, 0.0132], ["N", 0.3299, 0.4943, 0.0147], ["N", 0.5014, 0.8296, 0.0132], ["N", 0.5016, 0.3286, 0.0134], ["N", 0.6605, 0.6622, 0.0132], ["N", 0.8374, 0.9994, 0.014], ["N", 0.6656, 0.158, 0.014], ["N", 0.835, 0.4974, 0.0145], ["N", 0.99, 0.8241, 0.0131], ["N", 0.9988, 0.3258, 0.0152], ["Ga", 0.1671, 0.6661, 0.055], ["Ga", 0.3343, 0.9996, 0.0543], ["Ga", 0.1669, 0.1659, 0.0547], ["Ga", 0.3328, 0.4999, 0.0553], ["Ga", 0.5, 0.8331, 0.0545], ["Ga", 0.5, 0.3327, 0.055], ["Ga", 0.6661, 0.6663, 0.0548], ["Ga", 0.8342, 0.0001, 0.0552], ["Ga", 0.6662, 0.1648, 0.0551], ["Ga", 0.834, 0.5006, 0.0554], ["Ga", 0.9981, 0.8319, 0.0546], ["Ga", 0.0, 0.3323, 0.0558], ["N", 0.0, 0.5, 0.0685], ["N", 0.1667, 0.8333, 0.0685], ["N", 0.0, 0.0, 0.0685], ["N", 0.1667, 0.3333, 0.0685], ["N", 0.3333, 0.6667, 0.0685], ["N", 0.3333, 0.1667, 0.0685], ["N", 0.5, 0.5, 0.0685], ["N", 0.6667, 0.8333, 0.0685], ["N", 0.5, 0.0, 0.0685], ["N", 0.6667, 0.3333, 0.0685], ["N", 0.8333, 0.6667, 0.0685], ["N", 0.8333, 0.1667, 0.0685], ["Ga", 0.0, 0.5, 0.1098], ["Ga", 0.1667, 0.8333, 0.1098], ["Ga", 0.0, 0.0, 0.1098], ["Ga", 0.1667, 0.3333, 0.1098], ["Ga", 0.3333, 0.6667, 0.1098], ["Ga", 0.3333, 0.1667, 0.1098], ["Ga", 0.5, 0.5, 0.1098], ["Ga", 0.6667, 0.8333, 0.1098], ["Ga", 0.5, 0.0, 0.1098], ["Ga", 0.6667, 0.3333, 0.1098], ["Ga", 0.8333, 0.6667, 0.1098], ["Ga", 0.8333, 0.1667, 0.1098], ["N", 0.1667, 0.6667, 0.1234], ["N", 0.3333, 1.0, 0.1234], ["N", 0.1667, 0.1667, 0.1234], ["N", 0.3333, 0.5, 0.1234], ["N", 0.5, 0.8333, 0.1234], ["N", 0.5, 0.3333, 0.1234], ["N", 0.6667, 0.6667, 0.1234], ["N", 0.8333, 1.0, 0.1234], ["N", 0.6667, 0.1667, 0.1234], ["N", 0.8333, 0.5, 0.1234], ["N", 0.0, 0.8333, 0.1234], ["N", 1.0, 0.3333, 0.1234], ["Ga", 0.1667, 0.6667, 0.1648], ["Ga", 0.3333, 1.0, 0.1648], ["Ga", 0.1667, 0.1667, 0.1648], ["Ga", 0.3333, 0.5, 0.1648], ["Ga", 0.5, 0.8333, 0.1648], ["Ga", 0.5, 0.3333, 0.1648], ["Ga", 0.6667, 0.6667, 0.1648], ["Ga", 0.8333, 1.0, 0.1648], ["Ga", 0.6667, 0.1667, 0.1648], ["Ga", 0.8333, 0.5, 0.1648], ["Ga", 0.0, 0.8333, 0.1648], ["Ga", 1.0, 0.3333, 0.1648], ["N", 0.0, 0.5, 0.1783], ["N", 0.1667, 0.8333, 0.1783], ["N", 0.0, 0.0, 0.1783], ["N", 0.1667, 0.3333, 0.1783], ["N", 0.3333, 0.6667, 0.1783], ["N", 0.3333, 0.1667, 0.1783], ["N", 0.5, 0.5, 0.1783], ["N", 0.6667, 0.8333, 0.1783], ["N", 0.5, 0.0, 0.1783], ["N", 0.6667, 0.3333, 0.1783], ["N", 0.8333, 0.6667, 0.1783], ["N", 0.8333, 0.1667, 0.1783], ["Ga", 0.0, 0.5, 0.2197], ["Ga", 0.1667, 0.8333, 0.2197], ["Ga", 0.0, 0.0, 0.2197], ["Ga", 0.1667, 0.3333, 0.2197], ["Ga", 0.3333, 0.6667, 0.2197], ["Ga", 0.3333, 0.1667, 0.2197], ["Ga", 0.5, 0.5, 0.2197], ["Ga", 0.6667, 0.8333, 0.2197], ["Ga", 0.5, 0.0, 0.2197], ["Ga", 0.6667, 0.3333, 0.2197], ["Ga", 0.8333, 0.6667, 0.2197], ["Ga", 0.8333, 0.1667, 0.2197], ["N", 0.1667, 0.6667, 0.2332], ["N", 0.3333, 1.0, 0.2332], ["N", 0.1667, 0.1667, 0.2332], ["N", 0.3333, 0.5, 0.2332], ["N", 0.5, 0.8333, 0.2332], ["N", 0.5, 0.3333, 0.2332], ["N", 0.6667, 0.6667, 0.2332], ["N", 0.8333, 1.0, 0.2332], ["N", 0.6667, 0.1667, 0.2332], ["N", 0.8333, 0.5, 0.2332], ["N", 0.0, 0.8333, 0.2332], ["N", 1.0, 0.3333, 0.2332], ["H", 0.3333, 1.0, 0.2548], ["H", 0.1667, 0.1667, 0.2548], ["H", 0.3333, 0.5, 0.2548], ["H", 0.5, 0.8333, 0.2548], ["H", 0.6667, 0.6667, 0.2548], ["H", 0.6667, 0.1667, 0.2548], ["H", 0.8333, 0.5, 0.2548], ["H", 0.0, 0.8333, 0.2548], ["H", 1.0, 0.3333, 0.2548], ["O", 0.8245, 0.894, 0.8545], ["O", 0.8496, 0.0105, 0.9147], ["O", 0.7482, 0.3228, 0.6287], ["O", 0.1303, 0.262, 0.7166], ["Y", 0.719, 0.9974, 0.8786], ["O", 0.105, 0.6391, 0.7748], ["Y", 0.5514, 0.8037, 0.7416], ["Si", 0.4798, 0.771, 0.6523], ["O", 0.7957, 0.8207, 0.7277], ["O", 0.3384, 0.1737, 0.9599], ["O", 0.0288, 0.3663, 0.9158], ["O", 0.9209, 0.9531, 0.6286], ["O", 0.8348, 0.4997, 0.9206], ["O", 0.6581, 0.0426, 0.834], ["Si", 0.9557, 0.0337, 0.84], ["O", 0.3052, 0.067, 0.8336], ["Si", 0.4068, 0.324, 0.6486], ["Y", 0.9398, 0.5542, 0.7138], ["O", 0.8441, 0.1496, 0.6322], ["O", 0.1267, 0.4049, 0.676], ["O", 0.0957, 0.0818, 0.8589], ["O", 0.6862, 0.0178, 0.7231], ["O", 0.2793, 0.7027, 0.7298], ["Si", 0.1203, 0.4606, 0.888], ["Y", 0.1675, 0.9628, 0.9289], ["O", 0.2064, 0.3907, 0.876], ["O", 0.5885, 0.6211, 0.8178], ["Y", 0.5791, 0.6604, 0.933], ["Si", 0.2313, 0.6176, 0.7614], ["Y", 0.9175, 0.9486, 0.7652], ["O", 0.5418, 0.8632, 0.6814], ["O", 0.6937, 0.8299, 0.7783], ["O", 0.81, 0.9918, 0.6766], ["Si", 0.2521, 0.8326, 0.7171], ["O", 0.5694, 0.4008, 0.6566], ["O", 0.5626, 0.3793, 0.9293], ["Si", 0.7071, 0.6578, 0.7181], ["O", 0.0312, 0.7511, 0.9086], ["O", 0.3609, 0.798, 0.6353], ["Si", 0.4543, 0.0397, 0.7624], ["Y", 0.3729, 0.8294, 0.8776], ["O", 0.8762, 0.1644, 0.9597], ["O", 0.7829, 0.3116, 0.8476], ["O", 0.3624, 0.8598, 0.8313], ["O", 0.1325, 0.8153, 0.9634], ["O", 0.843, 0.5718, 0.8678], ["O", 0.7097, 0.3279, 0.9648], ["O", 0.9756, 0.0158, 0.8076], ["Si", 0.2548, 0.1111, 0.8617], ["O", 0.8377, 0.2452, 0.7978], ["O", 0.9963, 0.9998, 0.9595], ["O", 0.3192, 0.3162, 0.677], ["O", 0.5959, 0.7836, 0.631], ["Y", 0.5412, 0.8295, 0.8121], ["O", 0.4439, 0.4613, 0.9625], ["Si", 0.8728, 0.6372, 0.9009], ["O", 0.3266, 0.9874, 0.7847], ["Y", 0.6527, 0.6697, 0.8598], ["Y", 0.6741, 0.616, 0.778], ["O", 0.5291, 0.8148, 0.9195], ["O", 0.7721, 0.621, 0.6316], ["O", 0.0039, 0.4558, 0.9636], ["Y", 0.7557, 0.1892, 0.7566], ["O", 0.9286, 0.5465, 0.818], ["O", 0.9597, 0.1644, 0.7565], ["O", 0.3778, 0.4158, 0.6247], ["Si", 0.6854, 0.0103, 0.6896], ["O", 0.5645, 0.2017, 0.7589], ["O", 0.757, 0.6858, 0.9047], ["O", 0.2909, 0.8734, 0.6836], ["O", 0.8311, 0.5111, 0.6765], ["O", 0.3282, 0.8771, 0.9243], ["O", 0.2643, 0.0246, 0.888], ["O", 0.5595, 0.0328, 0.9002], ["O", 0.9048, 0.72, 0.7826], ["O", 0.7407, 0.5867, 0.9629], ["O", 0.1185, 0.8118, 0.8164], ["O", 0.3739, 0.9694, 0.7327], ["Si", 0.2816, 0.9318, 0.8164], ["O", 0.1724, 0.4516, 0.756], ["Si", 0.7063, 0.1751, 0.6424], ["O", 0.1333, 0.6315, 0.6628], ["O", 0.4772, 0.5333, 0.8916], ["Si", 0.8581, 0.004, 0.9476], ["Si", 0.8941, 0.4777, 0.8492], ["O", 0.1446, 0.3193, 0.9623], ["Si", 0.2298, 0.7976, 0.6537], ["O", 0.9103, 0.1577, 0.8471], ["Si", 0.3412, 0.3815, 0.8868], ["Si", 0.0522, 0.3104, 0.7398], ["Si", 0.014, 0.6807, 0.7968], ["Si", 0.2014, 0.5342, 0.6551], ["O", 0.0644, 0.1599, 0.6619], ["O", 0.3682, 0.6123, 0.6627], ["O", 0.687, 0.6369, 0.6842], ["Si", 0.408, 0.3232, 0.9432], ["O", 0.3602, 0.2805, 0.8649], ["O", 0.9381, 0.357, 0.7297], ["O", 0.5506, 0.9702, 0.7722], ["O", 0.7217, 0.8658, 0.9621], ["O", 0.3553, 0.1739, 0.6341], ["O", 0.2271, 0.6195, 0.8978], ["Y", 0.1654, 0.663, 0.9397], ["Si", 0.4973, 0.9397, 0.9294], ["Si", 0.1632, 0.2832, 0.6834], ["O", 0.3775, 0.6873, 0.7781], ["O", 0.0904, 0.7746, 0.7216], ["Si", 0.9103, 0.0579, 0.6498], ["O", 0.027, 0.4814, 0.8645], ["O", 0.1525, 0.8463, 0.6324], ["Si", 0.0148, 0.3258, 0.9493], ["O", 0.3332, 0.6616, 0.9617], ["O", 0.5609, 0.6091, 0.7366], ["O", 0.1624, 0.4882, 0.6218], ["O", 0.7691, 0.5672, 0.7336], ["O", 0.5448, 0.0062, 0.9602], ["Si", 0.7156, 0.4466, 0.9449], ["O", 0.568, 0.0455, 0.6298], ["Si", 0.7208, 0.5432, 0.6615], ["O", 0.5408, 0.7934, 0.8607], ["O", 0.6996, 0.1535, 0.6764], ["O", 0.3012, 0.2988, 0.9175], ["Si", 0.7975, 0.1917, 0.8289]]}, "structure_after_r2scan": {"lattice_angstrom": [[9.567, 5.524, 0.0], [-9.567, 5.524, 0.0], [0.0, 0.0, 47.288]], "sites_fractional": [["Ga", 0.0092, 0.4963, 0.5916], ["Ga", 0.1637, 0.8386, 0.5932], ["Ga", 0.9935, 0.9967, 0.5932], ["Ga", 0.1827, 0.3522, 0.5951], ["Ga", 0.3325, 0.6729, 0.5906], ["Ga", 0.3373, 0.1689, 0.5961], ["Ga", 0.4956, 0.4971, 0.5936], ["Ga", 0.6592, 0.8273, 0.5941], ["Ga", 0.5046, 0.0052, 0.5929], ["Ga", 0.678, 0.3353, 0.5937], ["Ga", 0.8284, 0.6635, 0.5957], ["Ga", 0.8351, 0.1633, 0.5901], ["N", 0.1657, 0.6715, 0.5798], ["N", 0.3347, 0.0029, 0.5806], ["N", 0.1672, 0.1713, 0.5828], ["N", 0.3388, 0.5112, 0.5777], ["N", 0.4991, 0.8372, 0.579], ["N", 0.5079, 0.3342, 0.5809], ["N", 0.6633, 0.6639, 0.5803], ["N", 0.8257, 0.9935, 0.5788], ["N", 0.6715, 0.1687, 0.5779], ["N", 0.8432, 0.504, 0.5807], ["N", 0.9946, 0.8313, 0.5802], ["N", 0.003, 0.3288, 0.5791], ["Ga", 0.1665, 0.6678, 0.5381], ["Ga", 0.3341, 0.0011, 0.5391], ["Ga", 0.167, 0.1678, 0.5399], ["Ga", 0.3342, 0.501, 0.5375], ["Ga", 0.5008, 0.8345, 0.5382], ["Ga", 0.5013, 0.3333, 0.5393], ["Ga", 0.666, 0.6662, 0.5391], ["Ga", 0.8317, 0.9983, 0.538], ["Ga", 0.6669, 0.1671, 0.5377], ["Ga", 0.8342, 0.5009, 0.5391], ["Ga", 0.9983, 0.8323, 0.5389], ["Ga", 0.0006, 0.3325, 0.5379], ["N", 0.0, 0.5, 0.5249], ["N", 0.1667, 0.8333, 0.5249], ["N", 0.0, 0.0, 0.5249], ["N", 0.1667, 0.3333, 0.5249], ["N", 0.3333, 0.6667, 0.5249], ["N", 0.3333, 0.1667, 0.5249], ["N", 0.5, 0.5, 0.5249], ["N", 0.6667, 0.8333, 0.5249], ["N", 0.5, 0.0, 0.5249], ["N", 0.6667, 0.3333, 0.5249], ["N", 0.8333, 0.6667, 0.5249], ["N", 0.8333, 0.1667, 0.5249], ["Ga", 0.0, 0.5, 0.4835], ["Ga", 0.1667, 0.8333, 0.4835], ["Ga", 0.0, 0.0, 0.4835], ["Ga", 0.1667, 0.3333, 0.4835], ["Ga", 0.3333, 0.6667, 0.4835], ["Ga", 0.3333, 0.1667, 0.4835], ["Ga", 0.5, 0.5, 0.4835], ["Ga", 0.6667, 0.8333, 0.4835], ["Ga", 0.5, 0.0, 0.4835], ["Ga", 0.6667, 0.3333, 0.4835], ["Ga", 0.8333, 0.6667, 0.4835], ["Ga", 0.8333, 0.1667, 0.4835], ["N", 0.1667, 0.6667, 0.4699], ["N", 0.3333, 1.0, 0.4699], ["N", 0.1667, 0.1667, 0.4699], ["N", 0.3333, 0.5, 0.4699], ["N", 0.5, 0.8333, 0.4699], ["N", 0.5, 0.3333, 0.4699], ["N", 0.6667, 0.6667, 0.4699], ["N", 0.8333, 1.0, 0.4699], ["N", 0.6667, 0.1667, 0.4699], ["N", 0.8333, 0.5, 0.4699], ["N", 0.0, 0.8333, 0.4699], ["N", 1.0, 0.3333, 0.4699], ["Ga", 0.1667, 0.6667, 0.4286], ["Ga", 0.3333, 1.0, 0.4286], ["Ga", 0.1667, 0.1667, 0.4286], ["Ga", 0.3333, 0.5, 0.4286], ["Ga", 0.5, 0.8333, 0.4286], ["Ga", 0.5, 0.3333, 0.4286], ["Ga", 0.6667, 0.6667, 0.4286], ["Ga", 0.8333, 1.0, 0.4286], ["Ga", 0.6667, 0.1667, 0.4286], ["Ga", 0.8333, 0.5, 0.4286], ["Ga", 0.0, 0.8333, 0.4286], ["Ga", 1.0, 0.3333, 0.4286], ["N", 0.0, 0.5, 0.415], ["N", 0.1667, 0.8333, 0.415], ["N", 0.0, 0.0, 0.415], ["N", 0.1667, 0.3333, 0.415], ["N", 0.3333, 0.6667, 0.415], ["N", 0.3333, 0.1667, 0.415], ["N", 0.5, 0.5, 0.415], ["N", 0.6667, 0.8333, 0.415], ["N", 0.5, 0.0, 0.415], ["N", 0.6667, 0.3333, 0.415], ["N", 0.8333, 0.6667, 0.415], ["N", 0.8333, 0.1667, 0.415], ["Ga", 0.0, 0.5, 0.3736], ["Ga", 0.1667, 0.8333, 0.3736], ["Ga", 0.0, 0.0, 0.3736], ["Ga", 0.1667, 0.3333, 0.3736], ["Ga", 0.3333, 0.6667, 0.3736], ["Ga", 0.3333, 0.1667, 0.3736], ["Ga", 0.5, 0.5, 0.3736], ["Ga", 0.6667, 0.8333, 0.3736], ["Ga", 0.5, 0.0, 0.3736], ["Ga", 0.6667, 0.3333, 0.3736], ["Ga", 0.8333, 0.6667, 0.3736], ["Ga", 0.8333, 0.1667, 0.3736], ["N", 0.1667, 0.6667, 0.3601], ["N", 0.3333, 1.0, 0.3601], ["N", 0.1667, 0.1667, 0.3601], ["N", 0.3333, 0.5, 0.3601], ["N", 0.5, 0.8333, 0.3601], ["N", 0.5, 0.3333, 0.3601], ["N", 0.6667, 0.6667, 0.3601], ["N", 0.8333, 1.0, 0.3601], ["N", 0.6667, 0.1667, 0.3601], ["N", 0.8333, 0.5, 0.3601], ["N", 0.0, 0.8333, 0.3601], ["N", 1.0, 0.3333, 0.3601], ["H", 0.3333, 1.0, 0.3385], ["H", 0.1667, 0.1667, 0.3385], ["H", 0.3333, 0.5, 0.3385], ["H", 0.5, 0.8333, 0.3385], ["H", 0.6667, 0.6667, 0.3385], ["H", 0.6667, 0.1667, 0.3385], ["H", 0.8333, 0.5, 0.3385], ["H", 0.0, 0.8333, 0.3385], ["H", 1.0, 0.3333, 0.3385], ["Ga", 0.9992, 0.4952, 0.0027], ["Ga", 0.1604, 0.8293, 0.0004], ["Ga", 0.0021, 0.9984, 0.9994], ["Ga", 0.1672, 0.332, 0.0006], ["Ga", 0.3333, 0.6642, 0.9987], ["Ga", 0.3354, 0.1647, 0.9997], ["Ga", 0.4933, 0.4948, 0.0008], ["Ga", 0.6716, 0.8385, 0.0007], ["Ga", 0.5014, 0.9967, 0.9978], ["Ga", 0.6705, 0.33, 0.0016], ["Ga", 0.822, 0.6569, 0.9988], ["Ga", 0.8344, 0.1669, 0.0017], ["N", 0.166, 0.6652, 0.0137], ["N", 0.3338, 0.9973, 0.0122], ["N", 0.1686, 0.1641, 0.0131], ["N", 0.3304, 0.4977, 0.0144], ["N", 0.5018, 0.8327, 0.0129], ["N", 0.5019, 0.3316, 0.0133], ["N", 0.6604, 0.6652, 0.0131], ["N", 0.8383, 0.0029, 0.014], ["N", 0.6661, 0.1613, 0.0138], ["N", 0.8348, 0.5006, 0.0145], ["N", 0.9899, 0.8273, 0.0129], ["N", 0.9994, 0.3292, 0.0152], ["Ga", 0.1673, 0.6669, 0.0548], ["Ga", 0.334, 0.9998, 0.0542], ["Ga", 0.1668, 0.1663, 0.0546], ["Ga", 0.3327, 0.5003, 0.055], ["Ga", 0.5, 0.8333, 0.0542], ["Ga", 0.5, 0.3332, 0.0548], ["Ga", 0.6659, 0.6666, 0.0546], ["Ga", 0.8344, 0.0005, 0.0552], ["Ga", 0.6662, 0.1653, 0.055], ["Ga", 0.8339, 0.501, 0.0553], ["Ga", 0.998, 0.8322, 0.0544], ["Ga", 0.0001, 0.3326, 0.0558], ["N", 0.0, 0.5, 0.0685], ["N", 0.1667, 0.8333, 0.0685], ["N", 0.0, 0.0, 0.0685], ["N", 0.1667, 0.3333, 0.0685], ["N", 0.3333, 0.6667, 0.0685], ["N", 0.3333, 0.1667, 0.0685], ["N", 0.5, 0.5, 0.0685], ["N", 0.6667, 0.8333, 0.0685], ["N", 0.5, 0.0, 0.0685], ["N", 0.6667, 0.3333, 0.0685], ["N", 0.8333, 0.6667, 0.0685], ["N", 0.8333, 0.1667, 0.0685], ["Ga", 0.0, 0.5, 0.1098], ["Ga", 0.1667, 0.8333, 0.1098], ["Ga", 0.0, 0.0, 0.1098], ["Ga", 0.1667, 0.3333, 0.1098], ["Ga", 0.3333, 0.6667, 0.1098], ["Ga", 0.3333, 0.1667, 0.1098], ["Ga", 0.5, 0.5, 0.1098], ["Ga", 0.6667, 0.8333, 0.1098], ["Ga", 0.5, 0.0, 0.1098], ["Ga", 0.6667, 0.3333, 0.1098], ["Ga", 0.8333, 0.6667, 0.1098], ["Ga", 0.8333, 0.1667, 0.1098], ["N", 0.1667, 0.6667, 0.1234], ["N", 0.3333, 1.0, 0.1234], ["N", 0.1667, 0.1667, 0.1234], ["N", 0.3333, 0.5, 0.1234], ["N", 0.5, 0.8333, 0.1234], ["N", 0.5, 0.3333, 0.1234], ["N", 0.6667, 0.6667, 0.1234], ["N", 0.8333, 1.0, 0.1234], ["N", 0.6667, 0.1667, 0.1234], ["N", 0.8333, 0.5, 0.1234], ["N", 0.0, 0.8333, 0.1234], ["N", 1.0, 0.3333, 0.1234], ["Ga", 0.1667, 0.6667, 0.1648], ["Ga", 0.3333, 1.0, 0.1648], ["Ga", 0.1667, 0.1667, 0.1648], ["Ga", 0.3333, 0.5, 0.1648], ["Ga", 0.5, 0.8333, 0.1648], ["Ga", 0.5, 0.3333, 0.1648], ["Ga", 0.6667, 0.6667, 0.1648], ["Ga", 0.8333, 1.0, 0.1648], ["Ga", 0.6667, 0.1667, 0.1648], ["Ga", 0.8333, 0.5, 0.1648], ["Ga", 0.0, 0.8333, 0.1648], ["Ga", 1.0, 0.3333, 0.1648], ["N", 0.0, 0.5, 0.1783], ["N", 0.1667, 0.8333, 0.1783], ["N", 0.0, 0.0, 0.1783], ["N", 0.1667, 0.3333, 0.1783], ["N", 0.3333, 0.6667, 0.1783], ["N", 0.3333, 0.1667, 0.1783], ["N", 0.5, 0.5, 0.1783], ["N", 0.6667, 0.8333, 0.1783], ["N", 0.5, 0.0, 0.1783], ["N", 0.6667, 0.3333, 0.1783], ["N", 0.8333, 0.6667, 0.1783], ["N", 0.8333, 0.1667, 0.1783], ["Ga", 0.0, 0.5, 0.2197], ["Ga", 0.1667, 0.8333, 0.2197], ["Ga", 0.0, 0.0, 0.2197], ["Ga", 0.1667, 0.3333, 0.2197], ["Ga", 0.3333, 0.6667, 0.2197], ["Ga", 0.3333, 0.1667, 0.2197], ["Ga", 0.5, 0.5, 0.2197], ["Ga", 0.6667, 0.8333, 0.2197], ["Ga", 0.5, 0.0, 0.2197], ["Ga", 0.6667, 0.3333, 0.2197], ["Ga", 0.8333, 0.6667, 0.2197], ["Ga", 0.8333, 0.1667, 0.2197], ["N", 0.1667, 0.6667, 0.2332], ["N", 0.3333, 1.0, 0.2332], ["N", 0.1667, 0.1667, 0.2332], ["N", 0.3333, 0.5, 0.2332], ["N", 0.5, 0.8333, 0.2332], ["N", 0.5, 0.3333, 0.2332], ["N", 0.6667, 0.6667, 0.2332], ["N", 0.8333, 1.0, 0.2332], ["N", 0.6667, 0.1667, 0.2332], ["N", 0.8333, 0.5, 0.2332], ["N", 0.0, 0.8333, 0.2332], ["N", 1.0, 0.3333, 0.2332], ["H", 0.3333, 1.0, 0.2548], ["H", 0.1667, 0.1667, 0.2548], ["H", 0.3333, 0.5, 0.2548], ["H", 0.5, 0.8333, 0.2548], ["H", 0.6667, 0.6667, 0.2548], ["H", 0.6667, 0.1667, 0.2548], ["H", 0.8333, 0.5, 0.2548], ["H", 0.0, 0.8333, 0.2548], ["H", 1.0, 0.3333, 0.2548], ["O", 0.8064, 0.8905, 0.8548], ["O", 0.8499, 0.0197, 0.9145], ["O", 0.7424, 0.3181, 0.6291], ["O", 0.1157, 0.2577, 0.7174], ["Y", 0.7035, 0.9931, 0.8798], ["O", 0.072, 0.6245, 0.7726], ["Y", 0.5125, 0.8023, 0.7413], ["Si", 0.4728, 0.7646, 0.6521], ["O", 0.803, 0.8151, 0.728], ["O", 0.3383, 0.1766, 0.9599], ["O", 0.0309, 0.3799, 0.9163], ["O", 0.9181, 0.9514, 0.6288], ["O", 0.8335, 0.5078, 0.9205], ["O", 0.6376, 0.0392, 0.8357], ["Si", 0.9381, 0.0293, 0.8404], ["O", 0.277, 0.0647, 0.8304], ["Si", 0.4023, 0.3226, 0.6495], ["Y", 0.9139, 0.5499, 0.7173], ["O", 0.8395, 0.1451, 0.6325], ["O", 0.1189, 0.4005, 0.6763], ["O", 0.0779, 0.0768, 0.8598], ["O", 0.6731, 0.0091, 0.7233], ["O", 0.2449, 0.6766, 0.7284], ["Si", 0.1168, 0.4678, 0.8874], ["Y", 0.1641, 0.9649, 0.9278], ["O", 0.1997, 0.3927, 0.8764], ["O", 0.5669, 0.6306, 0.8171], ["Y", 0.5735, 0.6639, 0.9326], ["Si", 0.2028, 0.6045, 0.7613], ["Y", 0.8945, 0.9448, 0.7653], ["O", 0.5329, 0.8575, 0.681], ["O", 0.6682, 0.8289, 0.7763], ["O", 0.8012, 0.9845, 0.6766], ["Si", 0.2315, 0.8146, 0.7161], ["O", 0.5643, 0.3992, 0.658], ["O", 0.5606, 0.3816, 0.9289], ["Si", 0.6925, 0.6599, 0.7172], ["O", 0.0229, 0.76, 0.9078], ["O", 0.3552, 0.7921, 0.6344], ["Si", 0.4344, 0.0316, 0.7614], ["Y", 0.3578, 0.8489, 0.876], ["O", 0.8765, 0.17, 0.9598], ["O", 0.7673, 0.3092, 0.8486], ["O", 0.3414, 0.8626, 0.8295], ["O", 0.1286, 0.8175, 0.9628], ["O", 0.8389, 0.5737, 0.8678], ["O", 0.7092, 0.3327, 0.9644], ["O", 0.9575, 0.008, 0.8081], ["Si", 0.2371, 0.1056, 0.8602], ["O", 0.81, 0.2367, 0.7982], ["O", 0.9964, 0.0054, 0.9592], ["O", 0.311, 0.3127, 0.6776], ["O", 0.5882, 0.7767, 0.6305], ["Y", 0.5217, 0.8282, 0.8121], ["O", 0.4412, 0.4631, 0.9621], ["Si", 0.8654, 0.6425, 0.9002], ["O", 0.3013, 0.9829, 0.782], ["Y", 0.6306, 0.6706, 0.8591], ["Y", 0.6452, 0.6163, 0.7764], ["O", 0.5352, 0.8267, 0.9201], ["O", 0.7626, 0.6137, 0.6312], ["O", 0.0024, 0.4611, 0.964], ["Y", 0.7354, 0.1823, 0.7567], ["O", 0.9152, 0.5379, 0.8181], ["O", 0.9376, 0.1579, 0.7565], ["O", 0.3762, 0.4142, 0.625], ["Si", 0.6768, 0.0031, 0.6898], ["O", 0.5411, 0.1915, 0.7554], ["O", 0.7461, 0.6865, 0.9038], ["O", 0.2781, 0.8599, 0.6831], ["O", 0.8271, 0.5168, 0.6775], ["O", 0.3215, 0.8793, 0.9241], ["O", 0.2553, 0.0139, 0.8847], ["O", 0.5483, 0.0371, 0.9], ["O", 0.8716, 0.6999, 0.7826], ["O", 0.7381, 0.5904, 0.9628], ["O", 0.0952, 0.8053, 0.8136], ["O", 0.3652, 0.9404, 0.7323], ["Si", 0.2567, 0.9283, 0.814], ["O", 0.1518, 0.4395, 0.7578], ["Si", 0.7014, 0.1704, 0.6426], ["O", 0.123, 0.6237, 0.6599], ["O", 0.4665, 0.5291, 0.8918], ["Si", 0.8579, 0.0096, 0.9473], ["Si", 0.8828, 0.4738, 0.8496], ["O", 0.1446, 0.3261, 0.9621], ["Si", 0.2218, 0.7898, 0.6526], ["O", 0.8927, 0.1531, 0.8467], ["Si", 0.3311, 0.3772, 0.8868], ["Si", 0.0332, 0.3034, 0.7402], ["Si", 0.9867, 0.6683, 0.796], ["Si", 0.1927, 0.5266, 0.6548], ["O", 0.0574, 0.1555, 0.6628], ["O", 0.3595, 0.6067, 0.6624], ["O", 0.6792, 0.642, 0.6832], ["Si", 0.4062, 0.325, 0.9429], ["O", 0.3445, 0.2743, 0.8643], ["O", 0.9207, 0.3517, 0.7301], ["O", 0.5332, 0.9708, 0.7738], ["O", 0.7227, 0.8714, 0.962], ["O", 0.3531, 0.1735, 0.6345], ["O", 0.2195, 0.6297, 0.8959], ["Y", 0.16, 0.6639, 0.9389], ["Si", 0.4913, 0.9434, 0.9291], ["Si", 0.1549, 0.2796, 0.6844], ["O", 0.3495, 0.6866, 0.7777], ["O", 0.0736, 0.7706, 0.7206], ["Si", 0.9047, 0.0533, 0.6504], ["O", 0.0166, 0.4748, 0.8638], ["O", 0.1493, 0.8451, 0.6316], ["Si", 0.0141, 0.3325, 0.9494], ["O", 0.3294, 0.664, 0.9609], ["O", 0.5454, 0.6251, 0.7337], ["O", 0.1553, 0.4773, 0.6216], ["O", 0.7313, 0.5512, 0.7333], ["O", 0.5366, 0.0107, 0.96], ["Si", 0.7137, 0.4514, 0.9446], ["O", 0.5643, 0.0406, 0.6297], ["Si", 0.7147, 0.5442, 0.662], ["O", 0.5205, 0.794, 0.8611], ["O", 0.6928, 0.1469, 0.6765], ["O", 0.2962, 0.2931, 0.9173], ["Si", 0.777, 0.187, 0.8298]]}, "definitions": "The barrier for holes is the channel's valence edge less the insulator's, and that for electrons is the insulator's conduction edge less the channel's. By our own rule, the glass's valence edge passes over one filled level for every 20 anions, which in oxides usually puts it 0.2 to 0.7 eV under the highest, and with nitrogen can put it further. Its conduction edge passes over up to as many empty levels that are spread over fewer than ten atoms.", "notes_on_the_results": {"known_limit": "Against 12 measured cases on GaN and SiC, ten of this method's conduction edges were within about 0.8 eV, as often high as low. MgO's was about 3 eV too low, and that of an oxide of Al and Ti 1.5 eV too high. So a change in the barrier for electrons between insulators was no better than predicting none. "}, "run_times": ["r²SCAN and HSE06 on the channel's crystal (4 atoms): 11 s on 16 vCPUs (Intel Xeon).", "melt, quench and vibrations of the glass with PET-MAD, 6 runs (114 atoms): 1,018 to 1,078 s each on 4 vCPUs (Intel Xeon).", "r²SCAN relaxation of the glass in the DFT code, 6 runs (114 atoms): 362 to 572 s each on 16 vCPUs (AMD EPYC, Intel Xeon).", "levels of the glass in the DFT code, once with HSE06 and twice with dielectric-dependent PBE0, 6 runs (114 atoms): 192 to 746 s each on 16 vCPUs (AMD EPYC, Intel Xeon).", "melt and quench of the insulator on the channel with PET-MAD, 10 runs (291 atoms): 843 to 1,923 s each on 16 vCPUs (AMD EPYC, Intel Xeon).", "r²SCAN relaxation of the stack in the DFT code, 10 runs (381 atoms): 262 to 551 s each on 16 vCPUs (AMD EPYC, Intel Xeon)."]}